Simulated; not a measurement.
{"formula": "Sc2IrAgGa4", "space_group": "Amm2", "property": "relaxed structure and formation energy", "method": {"name": "r²SCAN", "program": "our DFT code", "known_error": "On alloys and other crystals with few anions or none in our tests, it missed measured formation enthalpies by 0.05 eV per atom and volumes by 1.5% on average. Its competing phases and elements may have used any of our builds. Put on one zero, their energies agreed within 0.13 meV per atom in nine of ten, but about one magnetic run in fifty ended in another state."}, "notes": ["A learned potential took the relaxation's first steps, and DFT finished it. No distortion of lower symmetry was looked for, except any that an order of spins or orbitals brings, so the crystal may be unstable against one.", "The values with spin–orbit coupling rest on a further run, with no atom moved. All the others leave it out.", "The hull is built from a list of measured and predicted phases of these elements, in the same method. Most of those were relaxed by a learned potential and then loosely by DFT, which in a few left the potential's cell as it was.", "In our tests the cohesive energies of 22 transition metals missed by 0.4 eV per atom on average, and a compound carries its elements' errors in proportion.", "The states at the Fermi level are averaged over about 0.1 eV.", "A label such as Sc1 counts that element's sites, in the structure's order.", "The formation energy is relative to hcp Sc (ferromagnetic in r²SCAN, unlike the real metal; the moments lower that metal by about 40 meV per Sc atom), fcc Ir, fcc Ag and α-Ga.", "Our list of phases has no other structure of this formula, so none was compared."], "structure": {"cell": {"a": 6.511, "b": 4.248, "c": 9.866}, "sites": [["Sc", "2a", 0, 0, 0], ["Sc", "2b", 0.5, 0, 0.168], ["Ir", "2a", 0, 0, 0.2849], ["Ag", "2b", 0.5, 0, 0.8799], ["Ga", "4c", 0.1965, 0, 0.7083], ["Ga", "4c", 0.2957, 0, 0.4546]], "relaxed_in": "r²SCAN", "before_relaxation": {"source": "a calculated one from the Open Quantum Materials Database", "space_group": "Amm2", "cell": {"a": 6.611, "b": 4.226, "c": 9.91}, "sites": [["Sc", "2a", 0, 0, 0], ["Sc", "2b", 0.5, 0, 0.161], ["Ir", "2a", 0, 0, 0.2852], ["Ag", "2b", 0.5, 0, 0.875], ["Ga", "4c", 0.1968, 0, 0.7071], ["Ga", "4c", 0.2946, 0, 0.4521]]}}, "values": {"formation_energy_eV_per_atom": -0.609, "energy_above_hull_meV_per_atom": 72, "cohesive_energy_eV_per_atom": 4.28, "band_gap_eV": 0.0, "states_at_fermi_level_per_eV_per_atom": 0.39, "unenhanced_sommerfeld_coefficient_mJ_per_K2_per_mol_of_atoms": 0.92, "density_g_per_cm3": 8.14, "volume_Å3_per_atom": 17.05, "magnetic_order": "none", "formation_energy_with_spin_orbit_eV_per_atom": -0.607, "band_gap_with_spin_orbit_eV": 0.0, "states_at_fermi_level_with_spin_orbit_per_eV_per_atom": 0.39, "dimensions_of_bonding": 3, "is_polar": true, "nearest_neighbours_Å": {"Ir–Ga": 2.55, "Ga–Ga": 2.56, "Ag–Ga": 2.6, "Sc–Ir": 2.81, "Sc–Ag": 2.84}, "neighbours": {"Sc1": "3 Ir (1 at 2.81 and 2 at 3.00 Å), 10 Ga (4 at 2.90, 2 at 3.15 and 4 at 3.22 Å), 2 Ag at 3.46 Å and 2 Sc at 3.65 Å", "Sc2": "3 Ag (1 at 2.84 and 2 at 2.98 Å), 10 Ga (4 at 2.93, 2 at 3.12 and 4 at 3.27 Å), 2 Ir at 3.45 Å and 2 Sc at 3.65 Å", "Ir": "6 Ga (2 at 2.55 and 4 at 2.59 Å) and 3 Sc (1 at 2.81 and 2 at 3.00 Å)", "Ag": "6 Ga (2 at 2.60 and 4 at 2.61 Å) and 3 Sc (1 at 2.84 and 2 at 2.98 Å)", "Ga1": "2 Ga at 2.56 and 2.58 Å, 2 Ir at 2.59 Å, 1 Ag at 2.60 Å and 5 Sc (2 at 2.93, 1 at 3.15 and 2 at 3.22 Å)", "Ga2": "1 Ir at 2.55 Å, 2 Ga at 2.58 and 2.66 Å, 2 Ag at 2.61 Å and 5 Sc (2 at 2.90, 1 at 3.12 and 2 at 3.27 Å)"}, "shortest_distances_of_other_pairs_Å": {"Ir–Ag": 4.0}, "lowest_mixture_of_other_formulas": [{"formula": "Sc3IrGa5", "space_group": "P-62m", "share_of_atoms": 0.625, "formation_energy_eV_per_atom": -0.812, "structure_is_by_analogy": true}, {"formula": "Sc2Ir3Ga9", "space_group": "Cmcm", "share_of_atoms": 0.219, "formation_energy_eV_per_atom": -0.663, "structure_is_by_analogy": true}, {"formula": "Ag", "share_of_atoms": 0.125}, {"formula": "Sc6Ir5Ga7", "space_group": "P6_3/mcm", "share_of_atoms": 0.031, "formation_energy_eV_per_atom": -0.943, "structure_is_from": "OQMD"}], "energy_above_that_mixture_meV_per_atom": 72}, "repeats": [{"of": "relaxation and ground state", "report": ["VASP relaxed Sc₂IrAgGa₄ again in r²SCAN, from our DFT code's structure but with its own starting spins, with VASP's own PAW files and energies of the elements. Our DFT code's values are in brackets.", "It has space group Amm2, with a = 6.509 Å (6.511 Å), b = 4.249 Å (4.248 Å), c = 9.868 Å (9.866 Å), and no atom shifted by more than 0.003 Å within the cell.", "Formation energy: −0.608 eV per atom (−0.609).", "Volume: 17.06 Å³ per atom (17.05).", "Gap: 0.00 eV (0.00)."], "run_times": {"this_calculation": ["The learned potential PET-OMat, finite-difference Hessian to precondition DFT's relaxation (8 atoms): 13 s on 4 vCPUs (AMD EPYC)."]}}], "notes_on_the_results": {"notes": ["No lower state came from starting with parallel or opposed spins."]}, "run_times": {"relaxation_and_ground_state": ["The learned potential PET-MAD, first guess at the structure, which DFT may not use (8 atoms): 15 s on 4 vCPUs (AMD EPYC).", "Our DFT code, r²SCAN single point, 8 runs (8 atoms): from 10 s (240 k-points, light settings) to 27 s (240 k-points, spin-polarised, light settings) on 4 vCPUs (AMD EPYC), summing to 2.7 min.", "Our DFT code, r²SCAN single point, 4 runs (16 atoms, spin-polarised, light settings): from 16 s (120 k-points) to 28 s (160 k-points) on 16 vCPUs (AMD EPYC), summing to 88 s.", "Our DFT code, r²SCAN relaxation, 2 runs (8 atoms, 5 steps): 9 s (300 k-points) and 18 s (648 k-points) on 16 vCPUs (AMD EPYC).", "Our DFT code, r²SCAN single point with band energies (8 atoms, 320 k-points, bands at 261 k-points): 17 s on 16 vCPUs (AMD EPYC).", "Our DFT code, r²SCAN single point with density of states (8 atoms, 162 k-points, 1,296-point k-mesh for the density of states): 8 s on 16 vCPUs (AMD EPYC).", "Our DFT code, r²SCAN+SOC single point with density of states (8 atoms, 162 k-points, 1,296-point k-mesh for the density of states): 37 s on 16 vCPUs (AMD EPYC).", "Together these used 59 vCPU-minutes."]}}